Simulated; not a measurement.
{"formula": "AuRhS2", "space_group": "R-3m", "property": "Mössbauer parameters", "of": {"nucleus": "197Au"}, "method": {"name": "r²SCAN", "program": "dft", "known_error": "Those of linear gold(I) were 11 to 38% too small, and those of square-planar gold(III) up to 1.9 mm/s off, most of all where the measured one is near zero."}, "notes": ["Spin–orbit coupling is left out, which can move the gradients at and beside Au. In our tests it moved some heavy elements' by next to nothing, and Bi's in Bi₂Se₃ by over half.", "The line was fitted to shifts from −1.47 to +2.45 mm/s, so one outside that range may be further off."], "values": {"sites": {"Au": {"isomer_shift_mm_per_s": null, "quadrupole_splitting_mm_per_s": -5.14, "Vzz_1e21_V_per_m2": -48.5, "asymmetry": 0, "Vzz_axis": "along c (towards a neighbouring S)"}}}, "structure": {"cell": {"a": 3.548, "c": 20.897}, "sites": [["Au", "3a", 0, 0, 0], ["Rh", "3b", 0, 0, 0.5], ["S", "6c", 0, 0, 0.1099]], "relaxed_in": "r²SCAN", "starting_structure": "a calculated one from the Open Quantum Materials Database"}, "ground_state": {"method": "r²SCAN", "program": "dft", "energy_above_hull_meV_per_atom": 0, "magnetic_order": "none"}, "notes_on_the_results": {"notes": ["The parameters are for atoms at rest. Velocities are for the γ ray of 77.3 keV. The splitting has the sign of eQVzz, for the ground level's tabulated quadrupole moment Q of +547 mb (Stone, IAEA, INDC(NDS)-0833, 2021).", "At Au the isomer shift comes out as +2.53 mm/s.", "By Löwdin's projections in the DFT code, Au's d orbitals hold 9.66 electrons, and dxy + dx²−y² − (dxz + dyz)/2 − dz² is +0.26, with z along the axis of Vzz. These counts move charge from anions to cations, so they compare only between sites with like neighbours, and to about 0.03 electron. A positive imbalance makes Vzz more positive, but uneven p orbitals, which aren't counted, often outweigh it.", "The isomer shift is against a source in Pt, from the density at the nucleus by a straight line that is fitted to the measured shifts of 12 sites. It misses those by nearly a fifth of their range, so the shift isn't given as a value.", "The remaining notes are on the crystal's structure and ground state.", "At its size, the gap in r²SCAN is typically 20 to 40% too narrow, by our tests, and can be under half the real one."]}, "run_times": {"this_property": ["r²SCAN single point with electric field gradients (4 atoms, 578 k-points): 10 s on 4 vCPUs (Intel Xeon).", "r²SCAN single point (4 atoms, 578 k-points): 6 s on 4 vCPUs (AMD EPYC).", "Together these used 64 vCPU-seconds."]}}